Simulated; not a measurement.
{"formula": "SrCa2Se3", "space_group": "P-3m1", "property": "point defect", "of": {"defect": "Ca vacancy"}, "method": {"name": "r²SCAN+rVV10 supercell at one k-point, searched from several starting structures in PBEsol, corrected for its size, and set against HSE06's band edges", "program": "VASP 6.6.1, with our DFT code for the band edges and the permittivity, and pydefect 0.10.1 for the correction", "known_error": "This sort of defect wasn't checked systematically, but donors' levels deeper than 0.1 eV were 0.4 eV from measured ones on average, and anion vacancies' 0.6 eV, and localised holes were up to 0.8 eV too deep; formation energies were 0.5 eV off for Schottky and Frenkel pairs, nearly all in halides, and a like calculation of neutral oxygen vacancies was 0.8 eV off."}, "notes": ["Charges from +4 to −2 were calculated, in a supercell of 54 atoms whose images lie 12.8 Å apart. There, at one mean-value k-point, away from Γ, VASP relaxed 38 defect structures with PBEsol, and then, with r²SCAN+rVV10, the best at each charge that the defect held. A relaxation stops, often at its first step in the second functional, once it is predicted to gain under 4 meV more in the first or 8 meV in the second, and that gain is counted. One that runs out of steps may have up to 50 meV left. The size correction (after Kumagai and Oba) uses a static permittivity of 10.6 to 10.7 by axis.", "At a charge of 0 or above, the vacancy's holes can bond the anions around it in many ways. So further starting structures brought those anions together, or moved one towards the empty site. The most promising new structures, if any, were also relaxed in r²SCAN+rVV10, and count where it finds them clearly lower. A still lower one isn't ruled out.", "The remaining notes are on the crystal's structure and ground state.", "The gap in r²SCAN+rVV10 is typically 20 to 30% too narrow, by our tests."], "caution": "Some of these results are doubtful; see the notes after them.", "structure": {"cell": {"a": 4.255, "c": 10.437}, "sites": [["Sr", "1a", 0, 0, 0], ["Ca", "2d", "1/3", "2/3", 0.3388], ["Se", "1b", 0, 0, 0.5], ["Se", "2d", "1/3", "2/3", 0.8217]], "relaxed_in": "r²SCAN+rVV10", "starting_structure": "a calculated one from the Open Quantum Materials Database"}, "values": {"host_band_gap_eV": 2.97, "stable_charges": null, "transition_levels": [{"charges": "0/-1", "above_valence_band_eV": null, "below_conduction_band_eV": null}, {"charges": "-1/-2", "above_valence_band_eV": 0.87, "below_conduction_band_eV": 2.1, "kind": "hole localised at the defect"}], "formation_energy_with_fermi_level_at_valence_band_top_eV": {"0": null, "-1": 3.12, "-2": 3.99}, "formation_energy_with_fermi_level_in_mid_gap_eV": 1.02, "growth_for_these_energies": {"favours_the_defect": "most", "chemical_potentials_from_elements_at_0_K_eV": {"Ca": -4.67}, "in_equilibrium_with": ["the phases into which the crystal would decompose, in its place", "elemental Se", "solid CaSe from the Materials Project"]}, "opposite_growth": {"chemical_potentials_from_elements_at_0_K_eV": {"Ca": 0.0}, "in_equilibrium_with": ["the phases into which the crystal would decompose, in its place", "elemental Ca"], "adds_to_formation_energy_eV": 4.67}, "unpaired_electrons": {"-1": 1, "-2": 0}, "capture_of_a_carrier": {"charge_before": -1, "captures": "electron", "zero_phonon_line_eV": 2.1, "relaxation_energy_eV": 0.42, "mean_phonon_energy_meV": 22, "huang_rhys_factor": 19.3, "classical_barrier_to_nonradiative_capture_eV": 1.66, "emission_peak_if_radiative_eV": 1.68, "emission_width_at_300_K_eV": 0.36}}, "ground_state": {"method": "r²SCAN+rVV10", "program": "our DFT code", "energy_above_hull_meV_per_atom": 9, "magnetic_order": "none"}, "notes_on_the_results": {"notes": ["Aligned by the mean electrostatic potential, HSE06's valence-band top lies 0.30 eV below r²SCAN+rVV10's, and its conduction-band bottom 0.20 eV above r²SCAN+rVV10's, whose gap is 2.46 eV with the supercell's settings. Unless it is said below, a deep level stays put while those edges move, so its depth changes by that edge's shift.", "The level (0/−1) isn't given: a further hole may well be held like the one before it, but this method can't show how deeply. At the level (−1/−2) the hole is localised on a single Se (one with 2 Ca and 3 Sr neighbours). Its energy is taken from the orbital that it empties, in the distorted cell with that orbital filled, since r²SCAN would spread it out, and moves with the valence-band top from r²SCAN to HSE06.", "At a charge of −2, its 6 nearest Se (at first 2.98 Å away) move about 0.15 Å outwards. At a charge of +2, one Se atom nearby moves 2.6 Å, into the empty site, and then has 4 Se at 2.70 to 2.81 Å. At a charge of −1 the defect has the localised hole. 61% of its orbital is on one Se, with 6% on another Se, 4.3 Å away. The first Se's 2 bonds to Ca, of 2.92 Å, lengthen by 0.08 Å, and its 3 bonds to Sr, of 2.98 to 3.04 Å, lengthen by between 0.11 and 0.16 Å.", "At a charge of 0 it or the atoms near it can rearrange, but the best such structure that was found misses being stable by 0.46 eV where it comes nearest: one Se atom nearby moves 1.0 Å towards the site, and then has 1 Se at 2.43 Å and 1 Ca at 2.90 Å, while one other Se atom moves 0.8 Å towards the site.", "These energies put the crystal 9 meV per atom above its competing phases of other formulas, which is within the functional's error, so it is taken as level with them, which narrows the chemical potentials' range or fixes them.", "At a charge of −1 the defect can capture an electron from the conduction-band bottom, which frees 2.10 eV. The atoms then move, by 2.3 amu^½ Å in mass-weighted distance, and give 0.42 eV to phonons, so the emission peaks at 1.68 eV. Of that relaxation, 0.20 eV is the correction for the cell's size, mostly for the ions' polarisation beyond it. The motion and its forces are only those within the cell. By the forces that set off that motion, the phonons' mean energy is 22 meV, and so the Huang–Rhys factor is 19. That makes the band 0.23 eV wide at half its height in the cold, and 0.36 eV at 300 K. The two states' parabolas cross 1.7 eV up, which is the classical barrier to capture without light. Any error in HSE06's gap passes into these energies. Stiff modes rule the phonons' mean energy, so the Huang–Rhys factor is a lower bound. In our tests in GaN, this method's emission peaks were 0.15 to 0.9 eV too low.", "These further numbers aren't settled. By r²SCAN+rVV10's own states, at +4, +3, +2, +1, 0, −1 and −2, without the trapped one, the metastable (0/−1) lies 0.39 eV above the valence-band top, and (+2/−2) lies 0.48 eV above the valence-band top. A carrier in a wide orbital is counted from its band edge there, and moves with it from r²SCAN to HSE06. The energy of so spread a hole depends on the cell. At its one k-point, the perfect crystal's highest filled level lies 0.18 eV below the valence-band top.", "Whether a charge more positive than 0 is stable isn't known, since that turns on an energy that this method can't give.", "These numbers aren't settled, and are only for information. The charges that came out stable are +2, −1 and −2. With the Fermi level at the valence-band top, the formation energy came out at 2.75 eV at a charge of +4, 2.31 eV at +3, 2.05 eV at +2, 2.83 eV at +1 and 3.05 eV or less at 0. A bound isn't a run's energy, but that of the next charge with a weakly bound carrier added. Counted from the valence-band top, the runs put the level (+2/−1) at 0.36 eV.", "With the Fermi level less than 0.97 eV below the conduction-band bottom its energy is below zero, so it would form until it had pushed the Fermi level back.", "At a charge of +2 it has in effect become Se on Ca's site beside a vacancy of Se. No barrier to that change was calculated, so a plain vacancy may persist, with other levels. Only the nearest neighbours are listed, so longer bonds may be left out. HSE06 often makes so wide a gap too narrow, by a few tenths of an eV or, in the widest, by over 2 eV, so levels may lie further from one edge or both than is given, and one just inside the true gap may be missed. The edges' error also passes into the formation energies of charged states, and of those with a shallow or localised carrier."]}, "run_times": {"this_property": ["Our DFT code, r²SCAN single point, 2 runs (6 atoms): 6 s (81 k-points) and 8 s (243 k-points) on 4 vCPUs (AMD EPYC).", "Our DFT code, r²SCAN single point with band energies, 2 runs (6 atoms, 81 k-points): 7 s (bands at 11 k-points) and 13 s (bands at 58 k-points) on 4 vCPUs (AMD EPYC).", "Our DFT code, HSE06 single point with band energies (6 atoms, 81 k-points, bands at 1 k-point): 24 s on 16 vCPUs (AMD EPYC).", "Our DFT code, r²SCAN single point with band energies (6 atoms, 144 k-points, bands at 4 k-points): 8 s on 4 vCPUs (Intel Xeon).", "Our DFT code, r²SCAN DFPT Γ-point phonons, permittivity and Born charges with their ground state (6 atoms, 81 k-points, further k-points of its own for the field's response): 14 s on 16 vCPUs (AMD EPYC).", "pydefect, finite-size charge corrections, 42 runs: 2 to 3 s each on 4 vCPUs, summing to 1.8 min.", "Its runs, timed or not, include those on the perfect crystal, and any on an element, but not those behind its hull of competing phases."]}}